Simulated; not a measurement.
{"property": "migration barrier of a dopant or an impurity", "host": "C", "host_structure": "diamond-cubic", "guest": "N", "defect": "interstitial N", "charge": 0, "unpaired_electrons": 1, "choice_of_charge": "A rough first look in r²SCAN tried the charges +3, +1, 0 and −1, and set aside +3, for which it had no lowest form that held its carriers. This one was taken as the lowest of the rest over part of the gap. It needn't be the stable one at a given Fermi level.", "definition": "The highest point of the lowest path that was found on which the guest can travel without end in at least one direction, counted from the defect's lowest form (a form is a relaxed local minimum), at a fixed charge and spin. As for diffusion in equilibrium, the path needn't pass through that form, though a guest that starts there has to get out of it first. The guest may take a host atom's site while that atom stays beside it (within 3.3 Å for the lowest form, unless the path has a lower one, and about 4.7 Å on the way, or 0.3 Å more in the larger cell). It leaves out the energy to form the defect, and any trapping at others.", "method": "Plane-wave PAW DFT in our DFT code, on the host's r²SCAN lattice, with the supercell fixed and all atoms free. Forms were relaxed from many starts and joined by climbing-image elastic bands, in r²SCAN at 420 eV, in 128 sites with one mean-value k-point. The search then went on from its low forms and hops in 432 sites with the Γ point. In all it took 72 relaxations and 74 bands in r²SCAN. r²SCAN's barrier is from single points on the deciding structures, at 520 eV with one mean-value k-point. HSE06's adds to each of those the change from r²SCAN to HSE06 in the 128-site cell, where both relaxed the forms and the bands. HSE06 had no search of its own. The number of unpaired electrons was held, and a path on which it changes could be lower. There is no zero-point, thermal, spin–orbit or added dispersion term.", "known_errors": "Against measured barriers of interstitials, r²SCAN missed 13 in covalent semiconductors, mostly silicon, by 0.11 eV on average (at worst 0.75 too low); 5 of H, Li and He in TiO₂, SnO₂ and In₂O₃ by 0.42 eV on average (at worst 1.15 too low); and 10 loosely measured ones, most in nitrides, by 0.43 eV on average (at worst 1.15 too low). HSE06 did about as well. None was of a halogen or in HfO₂, ZrO₂ or Al₂O₃, and a measured barrier can include trapping or be along a harder direction. The search can miss a lower form or path. A second one, with other random starts and twice the effort, moved 3 of 97 barriers by over 0.1 eV. VASP, on the same structures, came within 0.02 eV of 18 r²SCAN barriers of closed-shell defects in hosts with a gap, on average, and 0.11 at worst.", "migration_barrier_eV": {"r2SCAN": 1.92, "HSE06": 1.93}, "r2SCAN_barrier_is_for_travel": "in all three dimensions", "directions": {"about": "These are r²SCAN's as relaxed, and those by extent count from form A. Directions and planes are in the conventional cell, and stand for their equivalents, which together may span more dimensions than one path does. All but the lowest had a lighter search, and so are upper bounds.", "r2SCAN_barriers_by_extent_of_travel_eV": {"in all three dimensions": 1.91}}, "path": {"about": "Structures and energies here are r²SCAN's as relaxed, before the final single points, and energies count from form A. A letter stands for all of a form's copies by symmetry, and a hop may be taken either way. Up to five of the lowest forms are listed, with those on the path. Other atoms than those named may lie well off their sites.", "forms": {"A": {"r2SCAN_energy_eV": 0.0, "is": "N 0.7 Å from a site of C. Nearest to the guest are 3 C at 1.27 to 1.38 Å."}, "B": {"r2SCAN_energy_eV": 1.36, "is": "N 0.9 Å from a site of C. Nearest to the guest are 2 C at 1.26 to 1.28 Å and 3 C at 1.87 to 1.97 Å."}, "C": {"r2SCAN_energy_eV": 1.48, "is": "N 0.7 Å from a site of C, with a displaced C atom 1.3 Å from it. Nearest to the guest are 3 C at 1.31 to 1.39 Å."}}, "hops": [{"hop": 1, "between": ["A", "B"], "largest_moves": "N by 0.6 Å", "r2SCAN_energies_along_it_eV": [0.0, 0.58, 1.91, 1.51, 1.36], "is_the_highest": true, "its_moments_or_occupations_change_on_the_way": true}, {"hop": 2, "between": ["B", "A"], "largest_moves": "C by 0.5 Å and N by 0.4 Å", "r2SCAN_energies_along_it_eV": [1.36, 1.39, 1.41, 1.91, 0.0]}], "a_sequence_of_hops_that_repeats": [1, 2], "at_the_highest_saddle": "Nearest to the guest are 2 C at 1.26 to 1.31 Å, 1 C at 1.67 Å and 1 C at 1.95 Å."}, "r2SCAN_as_relaxed_by_sites_in_the_supercell_eV": {"128": 1.75, "432": 1.91, "128, for the larger cell's form and saddle": 1.75}, "structures": {"about": "The cells are the host's r²SCAN ones. The atoms are those within 4.5 Å of the guest, in Å from it, as r²SCAN relaxed them. The saddle needn't lie beside the lowest form.", "space_group": "Fd-3m (227)", "conventional_cell_ang": [[3.56, 0.0, 0.0], [0.0, 3.56, 0.0], [0.0, 0.0, 3.56]], "supercell_ang": [[0.0, 10.68, 10.68], [10.68, 0.0, 10.68], [10.68, 10.68, 0.0]], "lowest_form": ["N 0.00 0.00 0.00", "C 0.00 1.27 0.00", "C 0.92 -0.47 0.92", "C -0.92 -0.47 -0.92", "C 0.01 -1.23 1.83", "C -1.83 -1.23 -0.01", "C 1.83 -1.23 0.01", "C -0.01 -1.23 -1.83", "C -0.93 1.77 0.93", "C 0.94 1.77 -0.94", "C -0.90 -2.09 0.90", "C 0.90 -2.09 -0.90", "C -1.74 0.63 -1.74", "C 1.74 0.63 1.74", "C -1.74 0.68 1.74", "C 1.75 0.68 -1.75", "C -2.65 -0.24 0.87", "C -0.87 -0.24 2.65", "C 0.87 -0.24 -2.65", "C 2.65 -0.24 -0.87", "C 0.00 -2.95 0.00", "C -0.01 2.54 1.83", "C -1.83 2.54 0.01", "C 1.83 2.54 -0.01", "C 0.01 2.54 -1.83", "C 0.87 1.55 2.65", "C -2.65 1.55 -0.87", "C 2.65 1.55 0.87", "C -0.87 1.55 -2.65", "C -2.70 -2.07 -0.89", "C 0.89 -2.07 2.70", "C 2.70 -2.07 0.89", "C -0.89 -2.07 -2.70", "C -3.55 0.65 0.00", "C 0.00 0.65 3.55", "C 3.55 0.65 0.00", "C 0.00 0.65 -3.55", "C 0.90 3.39 0.90", "C -0.90 3.39 -0.90", "C 2.65 -0.25 2.65", "C -2.65 -0.25 -2.65", "C -1.79 -2.94 1.79", "C 1.79 -2.94 -1.79", "C 1.79 -2.94 1.79", "C -1.79 -2.94 -1.79", "C 0.89 -3.83 0.89", "C -0.89 -3.83 -0.89", "C -2.66 1.55 2.66", "C 2.66 1.55 -2.66", "C -1.77 -1.13 3.55", "C -3.55 -1.13 1.78", "C 3.55 -1.13 -1.78", "C 1.78 -1.13 -3.55", "C -3.56 -1.14 -1.78", "C 1.78 -1.14 3.56", "C 3.56 -1.14 1.78", "C -1.78 -1.14 -3.56", "C 0.00 4.26 0.00", "C -2.67 -2.02 2.67", "C 2.67 -2.02 -2.67", "C -2.70 3.38 0.89", "C -0.89 3.38 2.70", "C 2.70 3.38 -0.89", "C 0.89 3.38 -2.70"], "highest_saddle": ["N 0.00 0.00 0.00", "C -1.13 0.53 -0.20", "C 0.43 -0.69 1.03", "C 0.22 1.32 -1.00", "C 1.20 -1.54 0.03", "C -1.78 -0.50 -1.02", "C 1.09 0.36 -1.84", "C 1.17 0.32 1.84", "C 2.00 -0.56 -0.91", "C -1.74 1.31 0.86", "C -0.73 -1.38 -1.79", "C -0.67 -1.44 1.77", "C 1.07 2.14 -0.04", "C 0.19 -2.31 -0.89", "C 1.98 1.23 0.87", "C 0.17 -0.52 -2.70", "C -0.72 2.12 1.72", "C 2.87 0.35 -0.03", "C -2.53 -1.41 -0.05", "C 0.19 1.22 2.63", "C -1.59 -2.29 0.84", "C -0.73 2.17 -1.85", "C -2.53 0.36 1.75", "C -1.59 -0.53 2.63", "C 0.17 3.02 0.85", "C -2.60 0.37 -1.89", "C 2.05 -2.39 0.88", "C -0.70 -3.20 -0.03", "C -2.57 2.19 -0.04", "C 2.03 -0.55 2.69", "C -1.63 1.26 -2.73", "C 0.20 -2.34 2.66", "C -3.41 -0.53 0.85", "C -1.62 3.05 -0.93", "C 1.98 1.25 -2.72", "C -0.71 0.35 3.52", "C 2.87 -1.43 -1.81", "C 2.89 -1.45 1.77", "C -0.72 0.36 -3.60", "C 1.97 3.03 -0.93", "C -3.44 1.27 -0.95", "C 1.07 -3.20 -1.81", "C 1.10 -3.23 1.76", "C -1.60 -2.30 -2.70", "C 3.76 -0.54 0.86", "C 2.86 2.13 1.75", "C 1.09 -1.44 3.55", "C -0.72 3.92 -0.04", "C 2.86 2.13 -1.82", "C 1.06 -1.42 -3.59", "C 3.75 1.24 -0.92", "C 1.96 -2.31 -2.70", "C 0.17 3.05 -2.73", "C 0.19 -4.10 0.86", "C -3.40 -2.32 -0.93", "C 1.07 2.13 3.52", "C -1.60 3.02 2.63", "C -4.30 0.36 -0.04", "C 1.07 2.14 -3.60", "C 2.90 -3.24 -0.03", "C -2.49 -3.19 1.74", "C 1.06 3.91 1.74", "C -3.44 -0.52 -2.75", "C -2.49 -3.20 -1.81", "C 1.07 3.92 -1.82", "C 0.19 -0.54 4.42", "C 1.96 3.02 2.63", "C -1.60 -4.09 -0.92", "C -3.40 1.25 2.64"]}, "warnings_in_any_run_including_those_set_aside": {"cutoff_below_recommended": "The cutoff of 420 eV is below the recommended 500 eV.", "changed_spin": "The magnetic moment of an atom or the cell changed by 0.1 Bohr magnetons between two SCF runs.", "lost_moment": "At the first end point and image 1: An atom or the cell lost its initial magnetic moment.", "neb_electronic_states": "The barrier may be based on energies from two different electronic states.", "neb_end_point": "The last end point is at least 1.467 eV higher than another geometry on the same side of the energy maximum, so the barrier from this end point is underestimated."}, "run_times": ["a first look at one charge, with several r²SCAN relaxations side by side, in our DFT code (129 atoms): 181 s on 16 vCPUs (AMD EPYC).", "a stretch of the search, which is many r²SCAN relaxations and elastic bands, in our DFT code, 4 runs (129 to 433 atoms): 762 to 6,243 s each on 16 vCPUs (AMD EPYC).", "r²SCAN single point, in our DFT code, 2 runs (129 atoms): 13 to 14 s each on 16 vCPUs (AMD EPYC).", "r²SCAN single point, at the higher cutoff and on the finer mesh, in our DFT code, 2 runs (433 atoms): 107 to 109 s each on 16 vCPUs (AMD EPYC).", "relaxations in r²SCAN and then in HSE06, in our DFT code (129 atoms): 122 s on 16 vCPUs (AMD EPYC).", "elastic bands in r²SCAN and then in HSE06, with their ends' relaxations, in our DFT code (129 atoms): 453 s on 16 vCPUs (AMD EPYC).", "HSE06 single point, in our DFT code (129 atoms): 64 s on 16 vCPUs (AMD EPYC)."]}